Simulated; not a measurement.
{"formula": "Sr2Ti6O13", "space_group": "C2/m", "property": "surface energy and band edges", "of": {"face": "(0 0 1)", "terminations": ["Sr (out of SrTi), with O at 0.71 Å beneath it as cut", "O, with Ti (out of SrTi) at 0.21 Å and O at 1.22 Å beneath it as cut"]}, "method": {"name": "r²SCAN+U (U = 1.4 eV on Ti) on a slab, with HSE06 for the band edges that are marked so", "program": "dft", "known_error": "Magnets with a gap are untested, and on ten faces of other crystals ionisation energies were on average 0.8 eV too low in r²SCAN and 0.4 eV off in HSE06, and up to 1.7 and 1.1 too low. No slab in those tests had a U."}, "notes": ["The slab was started in the crystal's magnetic order, and no other was tried at the face.", "The band edges are the crystal's own, and leave out the face's states in the gap, which either side may hold.", "The moments are sizes, for each element's outermost atoms, however deep those lie. Each is within a sphere whose radius is about 0.4 of its atom's shortest bond, so a change in that bond at the face changes the value by that alone.", "The cut isn't flat, but goes round some atoms.", "The slab's two sides differ, so its energy and stress are their means, and any pair of numbers is in the order of the terminations.", "With a U, the d or f electrons at a face may have several states, and no other was sought.", "The slab is bare and stoichiometric. A learned potential (PET-OMat) chose its cut and starting positions, from which r²SCAN+U relaxed it, with its middle held. A reconstruction may have been missed.", "The remaining notes are on the crystal's structure and ground state.", "r²SCAN+U can choose the wrong magnetic order, or give one to a crystal that really has none.", "A U can give moments to a compound with one d electron that really has none, as it does the metal SrVO₃, and VO₂, whose ions really pair."], "caution": "Some of these results are doubtful; see the notes after them.", "structure": {"cell": {"a": 14.824, "b": 3.894, "c": 9.111, "beta": 98.34}, "sites": [["Sr", "4i", 0.4514, 0, 0.2213], ["Ti", "4i", 0.1209, 0, 0.0982], ["Ti", "4i", 0.1644, 0, 0.4435], ["Ti", "4i", 0.2446, 0, 0.7745], ["O", "2a", 0, 0, 0], ["O", "4i", 0.0647, 0, 0.2996], ["O", "4i", 0.1249, 0, 0.6205], ["O", "4i", 0.1656, 0, 0.9153], ["O", "4i", 0.2362, 0, 0.2494], ["O", "4i", 0.3006, 0, 0.5692], ["O", "4i", 0.376, 0, 0.8862]], "relaxed_in": "r²SCAN+U (U = 1.4 eV on Ti)", "starting_structure": "a measured one from the Crystallography Open Database", "slab": {"atoms": 126, "thickness_A": 27.0, "surface_cell": {"a": 7.66, "b": 7.79, "gamma": 104.7}}}, "values": {"mean_surface_energy_J_per_m2": 1.09, "ionisation_energy_eV": [2.74, 3.18], "electron_affinity_eV": [1.93, 2.37], "ionisation_energy_hse06_eV": [3.08, 3.33], "electron_affinity_hse06_eV": [1.69, 1.94], "empty_surface_states_below_conduction_bottom_eV": 0.4, "mean_tensile_surface_stress_averaged_over_directions_N_per_m": 0.8, "outer_atoms_move_out_from_slab_middle_A": [{"Sr": -1.06}, {"O": 0.03}], "moment_within_spheres_of_topmost_atoms_μB": [{"Ti": 0.01}, {"Ti": 0.55}], "their_moment_within_spheres_in_the_crystal_μB": [{"Ti": 0.01}, {"Ti": 0.47}]}, "ground_state": {"method": "r²SCAN+U", "program": "dft", "energy_above_hull_meV_per_atom": 16, "magnetic_order": "antiferromagnetic"}, "notes_on_the_results": {"notes": ["Relaxing moves Sr atoms by up to 1.2 Å, so the values are of a face that has rearranged, and may no longer end as it was cut.", "The surface stress isn't converged with thickness: a thinner slab gives 1.1 N/m.", "The cut breaks 20.8 Sr–O (2.78 to 3.09 Å) and 13.9 Ti–O (2.10 to 2.19 Å) bonds per nm², besides 3.5 Sr–O (3.24 Å) contacts, for the two new faces together."]}, "run_times": {"this_property": ["The learned potential PET-OMat, first guess at the structure, which DFT may not use (42 atoms): 13 s on 4 vCPUs (Intel Xeon).", "The learned potential PET-OMat, screening and relaxations of candidate slabs, 4 runs: from 2.1 min (at most 96 atoms, 1 face) to 10 min (at most 200 atoms, 6 faces) on 16 vCPUs (AMD EPYC), summing to 24 min.", "r²SCAN+U relaxation in a fixed cell, 3 runs (84 atoms, spin-polarised, cell with vacuum): from 23 min (9 k-points, 7 steps) to 93 min (9 k-points, 17 steps) on 16 vCPUs (AMD EPYC), summing to 2.7 h.", "r²SCAN+U relaxation in a fixed cell, 6 runs (spin-polarised, cell with vacuum): from 21 min (126 atoms, 6 k-points, 8 steps) to 2.0 h (126 atoms, 20 k-points, 8 steps) on 32 vCPUs, summing to 7.0 h.", "r²SCAN+U single point, 9 runs (spin-polarised): from 65 s (42 atoms, 4×4×4 k-mesh) to 32 min (84 atoms, 16 k-points, cell with vacuum) on 16 vCPUs, summing to 79 min.", "r²SCAN+U single point, 12 runs (spin-polarised): from 3.7 min (42 atoms, 378 k-points) to 7.0 h (126 atoms, 56 k-points, cell with vacuum) on 32 vCPUs, summing to 14 h.", "r²SCAN+U single point with band energies, 4 runs (126 atoms, spin-polarised, cell with vacuum): from 19 min (12 k-points, bands at 17 k-points) to 2.3 h (16 k-points, bands at 20 k-points) on 32 vCPUs, summing to 4.5 h.", "r²SCAN+U single point with band energies, 2 runs (42 atoms, bands at 1 k-point, spin-polarised): 36 s (18 k-points) and 72 s (48 k-points) on 16 vCPUs (Intel Xeon).", "HSE06 single point with band energies (42 atoms, 18 k-points, bands at 5 k-points, spin-polarised): 17 min on 32 vCPUs (AMD EPYC).", "HSE06 single point, 4 runs (84 atoms, spin-polarised, cell with vacuum): from 2.4 h (6 k-points) to 6.3 h (9 k-points) on 32 vCPUs, summing to 14 h.", "r²SCAN+U relaxation in a fixed cell, with its SCF unconverged (84 atoms, 9 k-points, spin-polarised, cell with vacuum): 16 min on 16 vCPUs (AMD EPYC).", "r²SCAN+U single point, with its SCF unconverged (126 atoms, 56 k-points, spin-polarised, cell with vacuum): 5.2 h on 32 vCPUs (Intel Xeon).", "r²SCAN+U single point, out of memory (126 atoms, 56 k-points, spin-polarised, cell with vacuum): 44 s on 32 vCPUs (Intel Xeon).", "HSE06 single point, with its SCF unconverged (84 atoms, 9 k-points, spin-polarised, cell with vacuum): 12 min on 32 vCPUs (AMD EPYC).", "Together these used 1541 vCPU-hours.", "These runs were for 4 cuts of its faces together."]}}